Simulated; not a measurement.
{"formula": "Cd0.114Zn0.886Se", "space_group": "F-43m", "property": "random alloy", "of": {"alloy": "Cd1-xZnxSe", "x": 0.886}, "method": {"name": "r²SCAN+rVV10 on a special quasirandom cell of 70 atoms, at 0 K and without the entropy of mixing; the gap is HSE06's without spin–orbit coupling, self-consistent on one k-point, plus what a dense mesh adds in the end members, and with degenerate band edges averaged", "program": "The DFT code, and icet 4.0 for the arrangement", "known_error": "In our tests on 14 alloys of tetrahedral semiconductors, the gap (with spin–orbit coupling, where that was calculated) was on average 0.2 eV narrower than the measured one (mostly at low temperature); and six alloys' interaction parameters lay on average 0.03 eV from those fitted to phase diagrams, usually above."}, "notes": ["The gap with spin–orbit coupling is HSE06's, less the 0.12 eV that the coupling takes from the end members' gaps in r²SCAN+rVV10, in proportion.", "The cell holds only 4 Cd atoms, so it is a rough stand-in for a random alloy, above all for the bowing.", "The distances are means over each shared site's 4 nearest atoms.", "The formation energy is relative to hcp Zn, hcp Cd and trigonal Se.", "Our list of phases has no other structure of this formula, so none was compared."], "values": {"band_gap_eV": 2.33, "band_gap_with_spin_orbit_eV": 2.21, "gap_type": "direct", "valence_top_at": "Γ", "conduction_bottom_at": "Γ", "bowing_at_this_x_eV": 0.45, "end_members_gaps_in_this_structure_eV": {"CdSe": 1.52, "ZnSe": 2.48}, "mixing_energy_meV_per_atom": 5.6, "interaction_parameter_eV_per_shared_site": 0.11, "formation_energy_eV_per_atom": -0.811, "density_g_per_cm3": 5.4, "volume_Å3_per_atom": 23.04, "volume_above_vegards_law_percent": -0.1, "mean_nearest_neighbour_distances_Å": {"Cd–Se": 2.61, "Zn–Se": 2.45}}, "structure": {"cell": {"a": 5.691}, "sites": [[{"Cd": 0.114, "Zn": 0.886}, "4a", 0, 0, 0], ["Se", "4c", 0.25, 0.25, 0.25]], "relaxed_in": "r²SCAN+rVV10", "starting_structure": "one between the relaxed CdSe and ZnSe, both begun in the structure of CdSe, which is a calculated one from the Materials Project"}, "ground_state": {"method": "r²SCAN+rVV10", "program": "dft", "energy_above_hull_meV_per_atom": 6}, "notes_on_the_results": {"notes": ["The structure is the supercell's average, in CdSe's symmetry, and the atoms lie up to 0.22 Å from its sites. A learned potential took the relaxation's first steps, and DFT finished it."]}, "run_times": {"this_property": ["r²SCAN+rVV10 single point, 6 runs (2 atoms): from 4 s (9×9×9 k-mesh) to 6 s (280 k-points) on 4 vCPUs, summing to 30 s.", "r²SCAN+rVV10 relaxation, 2 runs (2 atoms, 4 steps): 5 s (7×7×7 k-mesh) and 6 s (6×6×6 k-mesh) on 4 vCPUs.", "r²SCAN+rVV10 relaxation (70 atoms, 2×2×2 k-mesh, 4 steps): 85 s on 16 vCPUs (AMD EPYC).", "r²SCAN+rVV10 single point with band energies, 6 runs (2 atoms): from 4 s (6×6×6 k-mesh, bands at 45 k-points) to 4 s (35 k-points, bands at 2 k-points) on 4 vCPUs, summing to 24 s.", "r²SCAN+rVV10 single point with band energies (70 atoms, 1 k-point, bands at 1 k-point): 17 s on 16 vCPUs (AMD EPYC).", "The learned potential PET-MAD, first guess at the structure, which DFT may not use (2 atoms): 14 s on 4 vCPUs (AMD EPYC).", "The learned potential PET-MAD, relaxations of the shaken end members, with the choice of their supercell (70 atoms): 42 s on 4 vCPUs (AMD EPYC).", "HSE06 single point with band energies, 4 runs (2 atoms, bands at 2 k-points): from 7 s (35 k-points) to 11 s (7×7×7 k-mesh) on 16 vCPUs (AMD EPYC), summing to 36 s.", "icet and the learned potential PET-MAD, search for a special quasirandom structure, and its relaxation to start DFT from (70 atoms): 27 s on 4 vCPUs (AMD EPYC).", "r²SCAN+rVV10+SOC single point with band energies, 2 runs (2 atoms, 35 k-points, bands at 2 k-points): 7 s each on 4 vCPUs (AMD EPYC).", "HSE06 single point with unfolded bands (70 atoms, 1 k-point, bands at 1 k-point): 13 min on 16 vCPUs (AMD EPYC).", "Together these used 4.2 vCPU-hours.", "Its runs, timed or not, include those on its pure end members."]}}